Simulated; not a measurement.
{"material": "amorphous Si₈₀B₂₀ oxynitride with 26% N", "nominal_atomic_percent": {"B": 7.46, "N": 16.3, "O": 46.4, "Si": 29.83}, "how_its_cells_were_made": "The learned potential PET-MAD-S 1.6 cooled 6 melts of about 101 atoms (starting temperature 4300 to 4500 K) at 120 K/ps, with its pressure corrected to DFT's, to 45% of their starting temperature, and then to 300 K in a few ps. VASP, in r²SCAN+rVV10 without spin, then relaxed each glass's atoms and volume at 0 K. Springs kept the hot anions from pairing. So fast a quench leaves more disorder than a real glass has, and the composition may really crystallise or unmix.", "caution": "Some of these results are doubtful; see the notes after them.", "cell": "Number 2 of 6. One cell's values scatter about the glass's.", "atoms_in_the_cell": {"B": 7, "N": 17, "O": 47, "Si": 31}, "structure": {"method": "A learned potential's quench, last relaxed in r²SCAN+rVV10 by our DFT code.", "cubic_cell_side_angstrom": 11.15, "positions_angstrom": {"B": [[6.77, 0.8, 5.79], [1.71, 3.0, 10.39], [0.67, 10.22, 5.11], [9.46, 10.33, 3.04], [8.23, 2.82, 5.63], [3.45, 10.84, 8.59], [3.54, 3.47, 5.56]], "N": [[3.27, 3.7, 6.95], [7.46, 1.92, 5.04], [9.7, 2.63, 0.46], [1.3, 1.63, 10.64], [6.37, 8.45, 4.79], [7.12, 7.48, 7.69], [9.34, 0.64, 3.28], [3.94, 8.51, 0.69], [4.04, 10.09, 3.09], [1.06, 8.47, 0.83], [2.24, 3.46, 9.15], [9.11, 3.61, 6.26], [1.29, 3.72, 0.46], [3.23, 0.99, 7.93], [2.95, 10.26, 9.79], [2.57, 6.1, 1.27], [6.73, 11.11, 3.33]], "O": [[8.74, 9.45, 3.82], [5.16, 8.45, 9.46], [11.04, 6.31, 1.93], [4.41, 7.14, 3.07], [9.86, 9.93, 8.4], [1.21, 4.4, 2.97], [3.37, 11.09, 5.38], [3.56, 3.72, 2.19], [0.47, 1.67, 2.26], [8.91, 0.46, 10.08], [9.08, 5.45, 8.18], [1.54, 5.88, 7.95], [0.65, 6.31, 10.43], [4.78, 1.68, 3.18], [2.9, 7.4, 9.56], [7.12, 3.59, 7.98], [7.2, 6.99, 10.39], [5.26, 6.48, 5.63], [5.03, 11.06, 1.12], [10.71, 5.28, 4.66], [7.29, 2.47, 10.33], [0.54, 3.87, 6.78], [9.46, 2.85, 8.9], [4.65, 3.84, 4.79], [2.44, 10.92, 1.11], [5.56, 1.06, 6.34], [0.75, 8.3, 8.52], [0.35, 0.32, 4.72], [0.23, 9.7, 6.28], [7.37, 10.73, 5.82], [7.5, 9.49, 9.46], [2.72, 2.73, 4.69], [1.52, 9.53, 4.29], [10.71, 2.68, 4.51], [5.37, 6.15, 0.96], [7.64, 2.58, 2.34], [8.02, 6.33, 5.78], [9.51, 9.07, 10.97], [4.27, 10.11, 7.7], [5.96, 4.73, 10.06], [9.88, 7.68, 7.05], [7.75, 4.8, 0.81], [9.63, 4.25, 2.58], [0.22, 10.65, 10.89], [10.33, 9.91, 2.14], [3.63, 8.45, 5.19], [4.92, 2.59, 9.06]], "Si": [[10.89, 9.39, 0.68], [6.3, 3.33, 9.38], [8.72, 3.9, 7.92], [3.1, 9.78, 4.45], [3.71, 8.66, 10.13], [3.93, 2.97, 3.57], [4.85, 7.63, 4.53], [7.81, 1.33, 3.37], [0.28, 2.33, 0.78], [1.41, 6.97, 9.15], [8.63, 6.73, 7.26], [10.78, 8.92, 7.55], [7.28, 9.83, 4.42], [3.48, 2.63, 8.3], [3.74, 10.02, 1.41], [10.92, 5.13, 3.02], [6.61, 5.7, 0.03], [6.66, 7.22, 6.03], [4.18, 0.26, 6.71], [2.21, 4.49, 1.68], [1.02, 6.86, 0.83], [8.64, 3.6, 1.49], [10.69, 3.91, 5.53], [4.05, 6.96, 1.48], [10.86, 1.33, 3.65], [8.88, 2.04, 10.22], [5.18, 0.19, 2.72], [1.75, 11.13, 10.8], [1.82, 4.32, 7.7], [6.71, 8.1, 9.26], [8.99, 10.02, 9.76]]}}, "density": {"method": "The volume that VASP's r²SCAN+rVV10 gave after the learned potential's quench.", "known_error": "It was 4% from the measured density (root mean square) in 45 oxide glasses and dense films.", "g_per_cm3": 2.32}, "thermal_conductivity": {"method": "Calculated by the harmonic theory of Allen and Feldman, in r²SCAN+rVV10 without spin, by our plane-wave PAW DFT code. That relaxed the cell's atoms again at its volume, to 0.003 eV/Å, and found its force constants by perturbation theory, at 500 eV and Γ. They were interpolated to 4×4×4 wavevectors, with the long-ranged forces of the Born charges. A mode's diffusivity sums its couplings to the others by the heat flux, and we gave that sum's delta function a Gaussian's standard deviation of 1.7 meV, which is four spacings of the lower half of the modes. The modes have Bose–Einstein statistics, and the structure is frozen at every temperature. Anharmonicity, the long free paths of sound waves, any electrons' heat and a film's interfaces are left out.", "known_error": "It usually reads low, and it failed its check on films. For about 55 bulk oxide glasses at room temperature, it gave a median 0.8 of the measured value, and 0.65 to 1.1 for eight in ten. About a quarter of those were measured as diffusivities, which we multiplied by our own heat capacities. For 19 oxide and nitride films the median was 0.8 too, but that range was 0.5 to 1.6, and it predicted the changes between one laboratory's films no better than assuming none. In–Zn and In–Ga–Zn oxides read 0.45 to 0.75, and no oxide of Hf or Zr could be checked. Other temperatures are nearly unchecked, and the cold values can be much lower still, as Si₃N₄'s was at 100 K.", "at_300_k_w_per_m_k": 0.993, "along_x_y_and_z_at_300_k_w_per_m_k": [0.959, 0.93, 1.09], "by_temperature_w_per_m_k": {"100 K": 0.451, "150 K": 0.655, "200 K": 0.802, "250 K": 0.91, "300 K": 0.993, "400 K": 1.11, "500 K": 1.18, "600 K": 1.22}}, "dielectric_response": {"method": "Perturbation theory in r²SCAN+rVV10 by our DFT code, on a shifted 2×2×2 mesh, with the ions' part from the harmonic modes at Γ. One soft mode can dominate that part in a cell.", "known_error": "These weren't themselves checked against measurements. In 356 oxide cells both constants were a median 2% above those of a method in VASP, whose static constant erred by about 25% against measured oxides. That one was 1.6 to 1.8 times too high for five of nine films with much La or Zr, and only 0.4 to 0.6 of the four highest measured constants, those of Nb₂O₅, SrTa₂O₆, LaLuO₃ and a bismuth borate.", "electronic_dielectric_constant": 2.51, "static_dielectric_constant": 4.47, "mean_born_charges_e": {"B": 2.04, "N": -2.02, "O": -1.69, "Si": 3.2}}, "notes_on_the_results": {"caution": ["In this cell, as last relaxed in r²SCAN+rVV10 by our DFT code, boron has only two neighbours within 2 Å at 1 of 7 sites. The learned potential's fast quench often leaves such atoms, which a real glass needn't have. In r²SCAN+rVV10, cells with them typically have a harmonic mode at 1,800 to 2,100 cm⁻¹, which cells without them lack."]}, "run_times": ["r²SCAN+rVV10 relaxation, perturbation theory with a field and Allen–Feldman sums in our DFT code (102 atoms): 410 s on 16 vCPUs (AMD EPYC)."]}